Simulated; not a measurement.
{"formula": "CuC2N3", "space_group": "Cmcm", "property": "point defect", "of": {"defect": "Zn on Cu's site"}, "method": {"name": "r²SCAN+rVV10 supercell at one k-point, searched from several starting structures in PBEsol, corrected for its size, and set against HSE06's band edges", "program": "VASP 6.6.1, with our DFT code for the band edges and the permittivity, and pydefect 0.10.1 for the correction", "known_error": "Twenty donors' levels were 0.15 eV from measured ones on average, but the seven deeper than 0.1 eV were 0.4 off and the worst 1.4; formation energies were 0.5 eV off for Schottky and Frenkel pairs, nearly all in halides, and a like calculation of neutral oxygen vacancies was 0.8 eV off."}, "notes": ["Charges from +1 to −1 were calculated, in a supercell of 108 atoms whose images lie 10.1 Å apart. There, at one mean-value k-point, away from Γ, VASP relaxed eight defect structures with PBEsol, and then, with r²SCAN+rVV10, the best at each charge that the defect held. A relaxation stops, often at its first step in the second functional, once it is predicted to gain under 4 meV more in the first or 8 meV in the second, and that gain is counted. One that runs out of steps may have up to 50 meV left. The size correction (after Kumagai and Oba) uses a static permittivity of 4.1 to 8.4 by axis.", "The remaining notes are on the crystal's structure and ground state.", "The gap in r²SCAN+rVV10 is typically 20 to 30% too narrow, by our tests."], "caution": "Some of these results are doubtful; see the notes after them.", "structure": {"cell": {"a": 3.37, "b": 5.791, "c": 15.611}, "sites": [["Cu", "4a", 0, 0, 0], ["C", "8f", 0, 0.1842, 0.1767], ["N", "4c", 0, 0.2846, 0.25], ["N", "8f", 0, 0.1197, 0.1059]], "relaxed_in": "r²SCAN+rVV10", "starting_structure": "a calculated one from the Materials Cloud three-dimensional crystals database, as copied in the data set Massive Atomic Diversity"}, "values": {"host_band_gap_eV": 3.4, "stable_charges": [1, 0, -1], "transition_levels": [{"charges": "+1/0", "above_valence_band_eV": 2.44, "below_conduction_band_eV": 0.96}, {"charges": "0/-1", "above_valence_band_eV": 2.8, "below_conduction_band_eV": 0.6}], "formation_energy_with_fermi_level_at_valence_band_top_eV": {"+1": -1.09, "0": 1.34, "-1": 4.15}, "formation_energy_with_fermi_level_in_mid_gap_eV": 0.61, "growth_for_these_energies": {"chemical_potentials_from_elements_at_0_K_eV": {"Zn": -0.66, "Cu": 0.0}, "in_equilibrium_with": ["the phases into which the crystal would decompose, in its place", "elemental C", "elemental Cu", "solid ZnCN₂ from the Materials Project"]}, "unpaired_electrons": {"+1": 0, "0": 1, "-1": 0}, "capture_of_a_carrier": {"charge_before": 0, "captures": "hole", "zero_phonon_line_eV": 2.44, "relaxation_energy_eV": 0.82, "mean_phonon_energy_meV": 48, "huang_rhys_factor": null, "classical_barrier_to_nonradiative_capture_eV": 0.79, "emission_peak_if_radiative_eV": 1.61, "emission_width_at_300_K_eV": 0.55}}, "ground_state": {"method": "r²SCAN+rVV10", "program": "our DFT code", "energy_above_hull_meV_per_atom": 346, "magnetic_order": "none"}, "notes_on_the_results": {"notes": ["Aligned by the mean electrostatic potential, HSE06's valence-band top lies 0.74 eV below r²SCAN+rVV10's, and its conduction-band bottom 0.36 eV above r²SCAN+rVV10's, whose gap is 2.30 eV with the supercell's settings. Unless it is said below, a deep level stays put while those edges move, so its depth changes by that edge's shift.", "At a charge of +1, it has 4 N at 1.89 to 2.18 Å, where Cu had 2 N at 1.79 Å, and lies 1.1 Å off the site. At a charge of 0, with one unpaired electron and 48% of the atoms' spin on one Zn and one Cu, it has 2 N at 1.97 Å, where Cu had 2 N at 1.79 Å, and lies 0.8 Å off the site. At a charge of −1, it has 2 N at 2.06 Å and 1 Cu at 2.37 Å, where Cu had 2 N at 1.79 Å, and lies 0.7 Å off the site.", "By these energies the crystal can't form from N₂ at 1000 K and 1 bar (−1.03 eV for N), so, of the growths that its competing phases allow, the one that needs the least of that gas is taken, whether or not it is the best. These energies put the crystal 322 meV per atom above its competing phases of other formulas, so it is taken as level with them, which narrows the chemical potentials' range or fixes them.", "At a charge of 0 the defect can capture a hole from the valence-band top, which frees 2.44 eV. The atoms then move, by 17.5 amu^½ Å in mass-weighted distance, and give 0.82 eV to phonons, so the emission peaks at 1.61 eV. Of that relaxation, 0.09 eV is the correction for the cell's size, mostly for the ions' polarisation beyond it. The motion and its forces are only those within the cell. By the forces that set off that motion, the phonons' mean energy is 48 meV, and so the Huang–Rhys factor is 17. That makes the band 0.47 eV wide at half its height in the cold, and 0.55 eV at 300 K. The two states' parabolas cross 0.79 eV up, which is the classical barrier to capture without light. Any error in HSE06's gap passes into these energies. Stiff modes rule the phonons' mean energy, and far softer ones the atoms' motion, so that Huang–Rhys factor can't be trusted. In our tests in GaN, this method's emission peaks were 0.15 to 0.9 eV too low.", "With the Fermi level less than 1.09 eV above the valence-band top its energy is below zero, so it would form until it had pushed the Fermi level back. No growth is in equilibrium with so unstable a crystal. Its own atoms' chemical potentials are on average 0.32 eV higher than those that are used, and one element's may be many times that, which would shift the formation energies, but not the levels.", "Only the nearest neighbours are listed, so longer bonds may be left out. HSE06 often makes so wide a gap too narrow, by a few tenths of an eV or, in the widest, by over 2 eV, so levels may lie further from one edge or both than is given, and one just inside the true gap may be missed. The edges' error also passes into the formation energies of charged states, and of those with a shallow or localised carrier."]}, "run_times": {"this_property": ["Our DFT code, r²SCAN single point, 2 runs (12 atoms): 7 s (288 k-points) and 9 s (60 k-points) on 4 vCPUs.", "Our DFT code, r²SCAN single point with band energies, 3 runs (12 atoms): from 5 s (60 k-points, bands at 12 k-points) to 13 s (60 k-points, bands at 106 k-points) on 4 vCPUs (Intel Xeon 6975P-C), summing to 28 s.", "Our DFT code, HSE06 single point with band energies (12 atoms, 60 k-points, bands at 2 k-points): 10 min on 16 vCPUs (AMD EPYC).", "Our DFT code, r²SCAN DFPT Γ-point phonons, permittivity and Born charges with their ground state (12 atoms, 128 k-points, further k-points of its own for the field's response): 2.3 min on 4 vCPUs (Intel Xeon Platinum 8488C).", "pydefect, finite-size charge corrections, 9 runs: 2 to 4 s each on 4 vCPUs, summing to 26 s.", "Its runs, timed or not, include those on the perfect crystal, and any on an element, but not those behind its hull of competing phases."]}}